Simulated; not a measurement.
{"formula": "WO3", "space_group": "P2_1/c", "property": "Seebeck coefficient against doping and temperature", "of": {"carriers": "holes"}, "method": {"name": "Boltzmann equation at a constant relaxation time, on r²SCAN's bands with spin–orbit coupling", "program": "The DFT code and BoltzTraP2 26.3.1", "known_error": "In our only tests with gaps over 1 eV in r²SCAN, on three oxides and TiCoSb, whose gaps reach 2.2 eV, it fell short of all 14 measured coefficients, typically by a third."}, "notes": ["BoltzTraP2 interpolated the bands from 435 k-points that symmetry leaves distinct, and misses further points near the edges by about 1 meV.", "Each mass is that of one parabolic band with as many holes and the same conductivity or Seebeck coefficient.", "While one sign of carrier conducts, the coefficient depends on how the relaxation time changes with energy, and not on its length. The second set of values has scattering in proportion to the density of states, which in doped crystals missed measurements by more, nearly always falling short, and sometimes had the wrong sign.", "Doping only moves the Fermi level in the static crystal's bands, which is crude at 10²¹ per cm³. Phonon drag and polarons are left out, and whether the crystal can be so doped or so heated isn't calculated.", "The remaining notes are on the crystal's structure and ground state.", "The gap in r²SCAN is typically 20 to 30% too narrow, by our tests."], "caution": "Some of these results are doubtful; see the notes after them.", "values": {"net_doping_per_cm3": [1e+18, 1e+19, 1e+20, 1e+21], "seebeck_coefficient_microvolt_per_K": {"300 K": [718, 520, 322, 136], "600 K": [807, 609, 411, 220], "900 K": [856, 658, 460, 265]}, "seebeck_coefficient_with_scattering_by_density_of_states_microvolt_per_K": {"300 K": [686, 488, 293, 114], "600 K": [761, 562, 365, 172], "900 K": [808, 610, 412, 218]}, "seebeck_coefficient_by_axis_microvolt_per_K": {"best conducting": {"300 K": [718, 520, 322, 134], "600 K": [794, 595, 397, 204], "900 K": [837, 638, 440, 244]}, "second": {"300 K": [715, 517, 319, 131], "600 K": [791, 593, 395, 202], "900 K": [836, 637, 439, 244]}, "third": {"300 K": [784, 588, 400, 335], "600 K": [992, 793, 594, 384], "900 K": [971, 773, 573, 365]}}, "conductivity_over_relaxation_time_1e18_per_ohm_m_s": {"300 K": [0.0092, 0.092, 0.93, 9.3], "600 K": [0.0093, 0.093, 0.93, 9.3], "900 K": [0.009, 0.09, 0.9, 9.0]}, "conductivity_over_relaxation_time_by_axis_1e18_per_ohm_m_s": {"best conducting": {"300 K": [0.014, 0.14, 1.4, 15], "600 K": [0.014, 0.14, 1.4, 13], "900 K": [0.012, 0.12, 1.2, 12]}, "second": {"300 K": [0.013, 0.13, 1.3, 13], "600 K": [0.012, 0.12, 1.2, 12], "900 K": [0.011, 0.11, 1.1, 10]}, "third": {"300 K": [0.0005, 0.005, 0.049, 0.55], "600 K": [0.002, 0.02, 0.21, 2.7], "900 K": [0.0039, 0.04, 0.4, 4.5]}}, "fermi_level_below_the_valence_band_top_eV": {"300 K": [-0.15, -0.09, -0.03, 0.05], "600 K": [-0.36, -0.24, -0.12, 0.02], "900 K": [-0.58, -0.4, -0.22, -0.03]}, "conductivity_mass_in_electron_masses": {"300 K": [3.0, 3.0, 3.0, 3.0], "600 K": [3.0, 3.0, 3.0, 3.0], "900 K": [3.1, 3.1, 3.1, 3.1]}, "seebeck_mass_in_electron_masses": {"300 K": [5.7, 5.7, 5.7, 5.3], "600 K": [5.7, 5.7, 5.7, 5.7], "900 K": [5.5, 5.5, 5.5, 5.5]}, "highest_power_factor_over_relaxation_time_1e10_W_per_m_K2_s": {"300 K": 17, "600 K": 45, "900 K": 63}, "doping_at_that_power_factor_per_cm3": {"300 K": 9e+20, "600 K": 1e+21, "900 K": 1e+21}, "seebeck_coefficient_at_that_power_factor_microvolt_per_K": {"300 K": 148, "600 K": 220, "900 K": 265}, "gap_of_these_bands_eV": 2.17}, "structure": {"cell": {"a": 5.285, "b": 5.193, "c": 7.741, "beta": 91.37}, "sites": [["W", "4e", 0.2458, 0.2351, 0.2139], ["O", "4e", 0.0394, 0.5371, 0.2827], ["O", "4e", 0.2482, 0.1848, 0.4941], ["O", "4e", 0.4688, 0.5314, 0.7173]], "relaxed_in": "r²SCAN", "starting_structure": "a calculated one from the Materials Project"}, "ground_state": {"method": "r²SCAN", "program": "dft", "energy_above_hull_meV_per_atom": 0, "magnetic_order": "none"}, "notes_on_the_results": {"notes": ["The bands have a gap of 2.17 eV, against a gap of 2.22 eV without spin–orbit coupling.", "Within 0.3 eV of their top, the valence bands have maxima at Γ (one valley), at the zone-boundary point k = (0, 0, 0.5) (one valley, 0.01 eV lower), at Γ (one valley, 0.15 eV lower) and at the zone-boundary point k = (0.5, 0.5, 0) (one valley, 0.16 eV lower). Here k is in the reciprocal axes of the conventional cell. Valleys with a barrier of under 15 meV between them count as one.", "The values without an axis are for grains of all orientations side by side. In so low a symmetry the axes are the conductivity's principal ones, which are found anew at each doping and temperature. It can conduct under 5% as well along the third as it does at best, so the coefficient there is of little use.", "The highest power factor is sought among the dopings of 10¹⁷ to 10²¹ per cm³ that give the coefficient the carriers' own sign, and leave the Fermi level within 0.5 eV of the gap. At 600 and 900 K it is still rising at one of those limits."]}, "run_times": {"this_property": ["r²SCAN+SOC single point with band energies, 3 runs (16 atoms, 48 k-points): from 41 s (bands at 63 k-points) to 99 s (bands at 206 k-points) on 16 vCPUs (AMD EPYC), summing to 3.9 min.", "BoltzTraP2, band interpolation and Boltzmann transport (16 atoms, 16 bands, 435 irreducible k-points): 7 s on 4 vCPUs (AMD EPYC).", "BoltzTraP2, band interpolation and search for valleys (16 atoms, 16 bands, 435 irreducible k-points): 4 s on 4 vCPUs (AMD EPYC).", "Together these used 63 vCPU-minutes."]}}